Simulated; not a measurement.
{"formula": "NaLi2AcBi2", "space_group": "P-3m1", "property": "band gap", "method": {"name": "HSE06, without phonons or spin–orbit coupling, but for the values that name the coupling", "program": "dft", "known_error": "In our tests on 56 compounds of Tl, Pb or Bi, HSE06 without spin–orbit coupling missed the measured gap by 0.5 eV on average, and was usually too wide."}, "notes": ["The change that spin–orbit coupling makes to the gap is from HSE06 made self-consistent with it.", "The gap with the coupling is the one to compare with measurement.", "In our tests on 16 gaps under 4 eV, HSE06 with the coupling was 0.2 eV narrower than measured on average, and it can be 1 eV narrower in an ionic crystal."], "structure": {"cell": {"a": 4.863, "c": 7.909}, "sites": [["Na", "1a", 0, 0, 0], ["Li", "2d", "1/3", "2/3", 0.1479], ["Ac", "1b", 0, 0, 0.5], ["Bi", "2d", "1/3", "2/3", 0.7576]], "relaxed_in": "r²SCAN+rVV10", "starting_structure": "a calculated one from the Alexandria database"}, "values": {"band_gap_eV": 0.68, "gap_type": "indirect", "valence_top_at": "Γ", "conduction_bottom_at": "L", "least_direct_gap_eV": 1.38, "least_direct_gap_at": "L", "band_gap_with_spin_orbit_eV": 0.11, "least_direct_gap_with_spin_orbit_eV": 0.86}, "ground_state": {"method": "r²SCAN+rVV10", "program": "dft", "energy_above_hull_meV_per_atom": 0, "band_gap_eV": 0.61, "band_gap_with_spin_orbit_eV": 0.1, "magnetic_order": "none"}, "run_times": {"this_property": ["HSE06 single point with band energies, 2 runs (6 atoms, bands at 1 k-point): 11 s (144 k-points) and 24 s (36 k-points) on 16 vCPUs.", "HSE06+SOC single point with band energies (6 atoms, 36 k-points, bands at 1 k-point): 3.0 min on 32 vCPUs (Intel Xeon).", "Together these used 1.7 vCPU-hours."]}}